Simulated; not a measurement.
{"formula": "Cr2RhPt", "space_group": "Pmm2", "property": "plasma frequency and Fermi velocity", "method": {"name": "r²SCAN", "program": "The DFT code and BoltzTraP2 26.3.1", "known_error": "In our tests on 28 metals, its plasma frequencies missed the measured ones by 13% in the median and were mostly too high, most of all in the magnets Fe and FeSn, at 1.7 and 2.6 times the measured."}, "notes": ["BoltzTraP2 interpolated the bands from 301 irreducible k-points. The sums over the Fermi surface are at 300 K, without spin–orbit coupling. The plasma frequency is Drude's, unscreened. All electrons are taken to have one mean free path λ, which isn't calculated. Correlations that make electrons heavier are left out.", "These are the figures of the magnetic order that is given, and can change much with that order.", "The remaining notes are on the crystal's structure and ground state.", "r²SCAN puts the magnetic metals Cr, Fe and Co too low in energy beside many of their compounds, so one that has been made can seem unstable, most of all where that element is among its competing phases.", "r²SCAN can give a metal moments that are too large, or that the real one lacks, and can choose the wrong order.", "r²SCAN's large moments on Cr made several metals' volumes over 5% too large in our tests."], "values": {"plasma_frequency_eV": 3.87, "rms_fermi_velocity_1e5_m_per_s": 3.34, "resistivity_times_mean_free_path_1e-16_ohm_m2": 12.0, "lowest_plasma_frequency_eV": 3.67, "highest_plasma_frequency_eV": 3.99, "resistivity_times_mean_free_path_along_best_axis_1e-16_ohm_m2": 11.4, "resistivity_times_mean_free_path_along_worst_axis_1e-16_ohm_m2": 13.4}, "structure": {"cell": {"a": 2.732, "b": 4.363, "c": 4.687}, "sites": [["Cr", "1a", 0, 0, 0], ["Cr", "1b", 0, 0.5, 0.3511], ["Rh", "1c", 0.5, 0, 0.4984], ["Pt", "1d", 0.5, 0.5, 0.8501]], "relaxed_in": "r²SCAN", "starting_structure": "a calculated one from the Alexandria database"}, "ground_state": {"method": "r²SCAN", "program": "dft", "energy_above_hull_meV_per_atom": 34, "magnetic_order": "antiferromagnetic"}, "notes_on_the_results": {"notes": ["The plasma frequency is 3.99 eV along c, 3.92 along b and 3.67 along a, with a root mean square of 3.87. On their own k-mesh, these sums have 0.72 states per eV and atom at the Fermi level.", "The resistivity times λ is 11.4 × 10⁻¹⁶ Ω m² along b, 11.5 along c and 13.4 along a, with a harmonic mean of 12.0."]}, "run_times": {"this_property": ["r²SCAN single point with band energies, 3 runs (8 atoms, 2,048 k-points, spin-polarised): from 48 s (bands at 320 k-points) to 53 s (bands at 301 k-points) on 16 vCPUs (AMD EPYC), summing to 2.5 min.", "BoltzTraP2, band interpolation and Boltzmann transport, 2 runs (8 atoms, 16 bands): 9 s (135 irreducible k-points) and 9 s (301 irreducible k-points) on 4 vCPUs (AMD EPYC).", "Together these used 41 vCPU-minutes."]}}